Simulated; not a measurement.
{"formula": "AgInP2Se6", "space_group": "P-31c", "property": "point defect", "of": {"defect": "O on Se's site"}, "method": {"name": "DD-RSH-CAM supercell at one k-point, with the atoms held where r²SCAN+rVV10 left them after a search in PBEsol, and corrected for its size", "program": "VASP 6.6.1, with our DFT code for the band gap and the permittivities, and pydefect 0.10.1 for the correction"}, "notes": ["Charges from +2 to −2 were calculated, in a supercell of 60 atoms whose images lie 11.2 Å apart. There, at one mean-value k-point, away from Γ, VASP relaxed 15 defect structures with PBEsol, and then, with r²SCAN+rVV10, the best at each charge that the defect held. A relaxation stops, often at its first step in the second functional, once it is predicted to gain under 4 meV more in the first or 8 meV in the second, and that gain is counted. One that runs out of steps may have up to 50 meV left. The size correction (after Kumagai and Oba) uses a static permittivity of 6.7 to 16.1 by axis.", "VASP then ran DD-RSH-CAM on four of the defect's structures and on the perfect cell, with the atoms held. Those are the states that were stable in r²SCAN or might become so, and the hybrid hasn't tested any other charge. The valence-band top is the perfect cell's highest level, moved by r²SCAN's step from its k-point to the true top, and the gap of 1.8 eV is DD-RSH-CAM's by our DFT code. DD-RSH-CAM's share of exact exchange falls from 100% at short range to 13% at long range, which is the inverse of the crystal's electronic permittivity, and is half way between at 0.4 Å.", "An electron that might trap itself beside it wasn't sought.", "The remaining notes are on the crystal's structure and ground state.", "r²SCAN+rVV10 puts Cu's and Ag's filled d levels too high, so such a compound's gap is typically 0.6 to 1.1 eV too narrow, and can close."], "caution": "Some of these results are doubtful; see the notes after them.", "values": {"stable_charges": null, "transition_levels": null}, "structure": {"cell": {"a": 6.492, "c": 13.416}, "sites": [["Ag", "2c", "1/3", "2/3", 0.25], ["In", "2a", 0, 0, 0.25], ["P", "4f", "1/3", "2/3", 0.6656], ["Se", "12i", 0.0159, 0.3373, 0.6183]], "relaxed_in": "r²SCAN+rVV10", "starting_structure": "a measured one from the Crystallography Open Database"}, "ground_state": {"method": "r²SCAN+rVV10", "program": "our DFT code", "energy_above_hull_meV_per_atom": 0, "magnetic_order": "none"}, "notes_on_the_results": {"notes": ["Its levels in DD-RSH-CAM aren't settled, since at a charge of +1 a carrier has a wide orbital, which in so small a cell gains up to 0.2 eV too much by exchange with itself.", "Counting from the valence-band top, the study from r²SCAN+rVV10's energies, in HSE06's gap of 1.4 eV, has (+1/0) at 0.08 eV. That puts (+1/0) 1.37 eV below HSE06's conduction-band bottom. That study's energy at a charge of +1 isn't plain r²SCAN's, whose self-interaction tends to spread a carrier. The trapped hole's energy is taken from its orbital, as calculated in the same structure without that carrier.", "These further numbers aren't settled. By DD-RSH-CAM's own states, at +1, 0, −1 and −2, (+1/0) lies 0.03 eV above the valence-band top. The energy of so spread a hole depends on the cell. At its one k-point, the perfect crystal's highest filled level lies 0.10 eV below the valence-band top, and the hole gains up to 0.20 eV by exchange with itself."], "on_the_method": {"known_error": "This sort of defect wasn't checked systematically, but donors' levels deeper than 0.1 eV were 0.4 eV from measured ones on average, and anion vacancies' 0.2 eV."}}, "run_times": {"this_property": ["Our DFT code, r²SCAN DFPT permittivity and Born charges with their ground state (20 atoms, 75 k-points, further k-points of its own for the field's response): 7.2 min on 4 vCPUs (Intel Xeon 6975P-C).", "Our DFT code, RPA@r²SCAN dielectric matrix at one q-point with its ground state (20 atoms, 4 k-points, 2,043 empty bands, 150 eV screening cutoff): 1.8 min on 16 vCPUs (AMD EPYC).", "Our DFT code, DD-RSH-CAM single point (20 atoms, 48 k-points): 4.0 min on 16 vCPUs (AMD EPYC).", "Our DFT code, DD-RSH-CAM's screened stand-in single point with band energies (20 atoms, 48 k-points, bands at 2 k-points): 3.1 min on 32 vCPUs (AMD EPYC).", "Our DFT code, r²SCAN single point, 2 runs (20 atoms): 15 s (32 k-points) and 25 s (108 k-points) on 4 vCPUs (AMD EPYC).", "Our DFT code, r²SCAN single point with band energies, 5 runs (20 atoms, 75 k-points): from 8 s (bands at 15 k-points) to 16 s (bands at 55 k-points) on 16 vCPUs (AMD EPYC), summing to 51 s.", "Our DFT code, HSE06 single point with band energies (20 atoms, 48 k-points, bands at 2 k-points): 2.8 min on 32 vCPUs (AMD EPYC).", "Our DFT code, HSE06 single point (20 atoms, 48 k-points): 3.5 min on 16 vCPUs (AMD EPYC).", "Our DFT code, r²SCAN single point with band energies (20 atoms, 48 k-points, bands at 4 k-points): 24 s on 4 vCPUs (AMD EPYC).", "Our DFT code, r²SCAN DFPT Γ-point phonons, permittivity and Born charges with their ground state (20 atoms, 75 k-points, further k-points of its own for the field's response): 3.4 min on 16 vCPUs (AMD EPYC).", "pydefect, finite-size charge corrections, 27 runs: 2 to 8 s each on 4 vCPUs (AMD EPYC), summing to 1.7 min.", "Its runs, timed or not, include those on the perfect crystal, and the semilocal search for the defect's structures."]}}